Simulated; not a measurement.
{"formula": "Sc2Zr3Si4", "space_group": "P2_1/c", "property": "optical response and colour of a metal", "method": {"name": "r²SCAN", "program": "dft", "known_error": "In our tests on 21 metals, its reflectance near 633 nm missed the measured one by 4 percentage points in the median, but by 19 to 28 in copper, TiN and AuAl₂, and in an earlier test by 38 in VN."}, "notes": ["The spectrum is that of independent particles, without local fields or spin–orbit coupling. The free electrons' damping isn't calculated, but taken as 0.1 eV. The transitions between bands are smeared by 0.1 eV, and their lifetimes, which would smooth peaks and dips, are left out.", "A reflectance is a flat surface's at normal incidence, and the colour is that of its mirror reflection in daylight. They and ε are means over polarisations. The film is free-standing and has that mean ε, and the sunlight is AM1.5G. The sphere is far smaller than the wavelength, and a value for a range is a mean over photon energy.", "The lowest plasmon is taken as the first energy at which ε₁ rises through zero with an ε₂ under 2, or under 5 if that zero is sharp. The strongest peak of energy loss can lie far higher. Over 8 eV ε₁ often grazes zero, so the plasmon can be many eV wide, and another zero could have counted. Its energy hasn't been tested against measurement."], "values": {"unscreened_plasma_energy_of_free_electrons_eV": 2.32, "polarisation_of_plasmon_and_onset": "none, as they are those of the mean ε", "lowest_plasmon_eV": 16.85, "interband_onset_eV": null, "reflectance_percent": {"450 nm": 44, "550 nm": 45, "633 nm": 47, "650 nm": 47}, "permittivity_at_633_nm": {"ε1": 4.7, "ε2": 17}, "interband_ε2": {"0.5 eV": 66, "0.75 eV": 42, "1 eV": 25, "1.25 eV": 16, "1.5 eV": 17, "2 eV": 16, "3 eV": 13, "5 eV": 11}, "colour_CIELAB": {"L*": 73, "a*": 1, "b*": 2, "C*": 2}, "sunlight_absorbed_by_an_opaque_piece_percent": 50, "daylight_through_a_10_nm_film_percent": 29, "width_of_hyperbolic_range_eV": 0.0, "absorption_of_a_small_sphere_in_water_um2_per_um3": {"400 to 700 nm": 14, "700 to 1350 nm": 6.7}, "mean_interband_ε2_from_800_to_2500_nm": 30}, "structure": {"cell": {"a": 7.159, "b": 7.183, "c": 6.958, "beta": 107.52}, "sites": [["Sc", "4e", 0.3043, 0.1764, 0.4209], ["Zr", "2a", 0, 0, 0], ["Zr", "4e", 0.2508, 0.6831, 0.2512], ["Si", "4e", 0.0137, 0.1228, 0.6262], ["Si", "4e", 0.4183, 0.5247, 0.6306]], "relaxed_in": "r²SCAN", "starting_structure": "a calculated one from the Alexandria database"}, "ground_state": {"method": "r²SCAN", "program": "dft", "energy_above_hull_meV_per_atom": 36, "magnetic_order": "none"}, "notes_on_the_results": {"notes": ["The mean ε₁ first rises through zero at 1.20 eV, but with an ε₂ of 17 that is too damped to count as a plasmon. The lowest zero that is sharp, or has little loss, is the plasmon at 16.85 eV.", "Up to 8 eV, the mean ε₂ of the transitions between bands has a local peak of 11 at 5.1 eV. It is already over 1 at 0.3 eV, the lowest energy that is looked at, so no onset is given. A clear window, in which it stays under 1 just above the plasmon, is looked for only where the plasmon lies under 5 eV.", "At 633 nm, depending on the polarisation, the reflectance runs from 45 to 48%, a contrast of 3 points.", "The absorption of a small sphere of it in water has no strong, clear peak between 0.5 and 5 eV, but rises to 39 μm² per μm³ by 5 eV. The sphere's plasmon needs ε₁ near −3.5 and a small ε₂.", "From 5.22 eV to 6.13 eV, ε₁ is negative for one polarisation and positive for another, and that is the widest of several such stretches. But to count as hyperbolic it has to be larger in size than ε₂ in both, and no such range is 0.05 eV wide. Within that stretch it comes nearest at 5.44 eV, where ε is −0.81 + 10i along b and 0.79 + 10i perpendicular to the ab plane."]}, "run_times": {"this_property": ["r²SCAN single point with independent-particle optics (18 atoms, 180 k-points, 225 bands, k·p interpolation between the k-points): 61 s on 16 vCPUs (AMD EPYC)."]}}